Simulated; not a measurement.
{"formula": "MoS2", "space_group": "P6_3/mmc", "property": "point defect", "of": {"defect": "Pd on Mo's site"}, "method": {"name": "r²SCAN+rVV10 supercell at one k-point, searched from several starting structures in PBEsol, corrected for its size, and set against HSE06's band edges, with the energies of the states that are stable or nearly so from a larger supercell of 114 atoms", "program": "VASP 6.6.1, with our DFT code for the band edges and the permittivity, and pydefect 0.10.1 for the correction", "known_error": "Twenty-nine levels of Ti to Cu, nearly all in tetrahedral semiconductors, were 0.2 eV from measured ones on average, but both in gaps of over 3.5 eV were 0.8 too high; formation energies were 0.5 eV off for Schottky and Frenkel pairs, nearly all in halides, and a like calculation of neutral oxygen vacancies was 0.8 eV off; those tests had no larger supercell and no 4d or 5d guest."}, "notes": ["Charges from +2 to −4 were calculated, in a supercell of 54 atoms whose images lie 9.5 Å apart. There, at one mean-value k-point, away from Γ, VASP relaxed 36 defect structures with PBEsol, and then, with r²SCAN+rVV10, the best at each charge that the defect held. A relaxation stops, often at its first step in the second functional, once it is predicted to gain under 4 meV more in the first or 8 meV in the second, and that gain is counted. One that runs out of steps may have up to 50 meV left. The size correction (after Kumagai and Oba) uses a static permittivity of 5.8 to 14.8 by axis."], "caution": "Some of these results are doubtful; see the notes after them.", "values": {"host_band_gap_eV": 1.47, "stable_charges": [1, 0, -1, -2], "transition_levels": [{"charges": "+1/0", "above_valence_band_eV": 0.11, "below_conduction_band_eV": 1.36}, {"charges": "0/-1", "above_valence_band_eV": 0.68, "below_conduction_band_eV": 0.8}, {"charges": "-1/-2", "above_valence_band_eV": 1.31, "below_conduction_band_eV": 0.16}], "formation_energy_with_fermi_level_at_valence_band_top_eV": {"+1": 3.13, "0": 3.24, "-1": 3.91, "-2": 5.23, "-3": 7.2}, "formation_energy_with_fermi_level_in_mid_gap_eV": 3.18, "growth_for_these_energies": {"favours_the_defect": "most", "chemical_potentials_from_elements_at_0_K_eV": {"Pd": -1.03, "Mo": -2.97}, "in_equilibrium_with": ["solid PdS₂ from the Materials Project"]}, "unpaired_electrons": {"+1": 1, "0": null, "-1": 1, "-2": 0}, "capture_of_a_carrier": {"charge_before": 0, "captures": "electron", "zero_phonon_line_eV": 0.8, "relaxation_energy_eV": 0.12, "mean_phonon_energy_meV": 26, "huang_rhys_factor": 4.5, "classical_barrier_to_nonradiative_capture_eV": 0.98, "emission_peak_if_radiative_eV": 0.68, "emission_width_at_300_K_eV": 0.19}}, "structure": {"cell": {"a": 3.173, "c": 12.435}, "sites": [["Mo", "2c", "1/3", "2/3", 0.25], ["S", "4f", "1/3", "2/3", 0.6249]], "relaxed_in": "r²SCAN+rVV10", "starting_structure": "a measured one from the Crystallography Open Database"}, "ground_state": {"method": "r²SCAN+rVV10", "program": "our DFT code", "energy_above_hull_meV_per_atom": 0, "magnetic_order": "none"}, "notes_on_the_results": {"notes": ["Aligned by the mean electrostatic potential, HSE06's valence-band top lies 0.28 eV below r²SCAN+rVV10's, and its conduction-band bottom 0.18 eV above r²SCAN+rVV10's, whose gap is 1.02 eV with the supercell's settings. Unless it is said below, a deep level stays put while those edges move, so its depth changes by that edge's shift.", "With r²SCAN+rVV10, VASP also relaxed the states that are stable or nearly so in a larger supercell, of 114 atoms whose images lie 13.8 Å apart, and corrected them likewise. That changed their energies by +0.21 eV at +1, +0.20 eV at 0, +0.10 eV at −1, +0.01 eV at −1 with the hole trapped, +0.12 eV at −2 and +0.38 eV at −3. The results include those changes, while the structures, the relaxation that follows a capture and any other state's energy are the first cell's. Counting from the valence-band top, the first cell alone gave (+1/0) at 0.12 eV; (0/−1) at 0.77 eV; (−1/−2) at 1.30 eV. A still larger cell might move the formation energy by up to as much again, either way.", "At a charge of −2, it has 4 S at 2.32 Å and 2 Mo at 2.75 Å, where Mo had 6 S at 2.40 Å (of which 2 S are now 2.90 Å away), and lies 0.6 Å off the site. At a charge of −1, with one unpaired electron and 52% of the atoms' spin on two Mo, it has 5 S at 2.31 to 2.58 Å and 2 Mo at 2.78 Å, where Mo had 6 S at 2.40 Å (of which 1 S is now 3.14 Å away), and lies 0.6 Å off the site. At a charge of 0, it has 5 S at 2.32 to 2.56 Å and 1 Mo at 2.77 Å, where Mo had 6 S at 2.40 Å (of which 1 S is now 3.14 Å away), and lies 0.5 Å off the site. At a charge of +1, with one unpaired electron and 64% of the atoms' spin on two Mo, it has 5 S at 2.32 to 2.53 Å and 1 Mo at 2.83 Å, where Mo had 6 S at 2.40 Å (of which 1 S is now 3.15 Å away), and lies 0.5 Å off the site.", "At a charge of +2 it or the atoms near it can rearrange, but the best such structure that was found misses being stable by 0.43 eV where it comes nearest: it has 6 S at 2.38 to 2.50 Å, where Mo had 6 S at 2.40 Å.", "At a charge of 0 the defect can capture an electron from the conduction-band bottom, which frees 0.80 eV. The atoms then move, by 1.9 amu^½ Å in mass-weighted distance, and give 0.12 eV to phonons, so the emission peaks at 0.68 eV. By the forces that set off that motion, the phonons' mean energy is 26 meV, and so the Huang–Rhys factor is 4.5. That makes the band 0.13 eV wide at half its height in the cold, and 0.19 eV at 300 K. The two states' parabolas cross 0.98 eV up, which is the classical barrier to capture without light. Any error in HSE06's gap passes into these energies. Stiff modes rule the phonons' mean energy, so the Huang–Rhys factor is a lower bound. This isn't the light of a transition within Pd's own d or f shells, which wasn't calculated. In our tests in GaN, this method's emission peaks were 0.15 to 0.9 eV too low.", "Where Pd has a partly filled d or f shell, its levels are less sure, since r²SCAN misplaces such a shell. The spin isn't settled, since in the first supercell, with two unpaired electrons the charge of 0 lies only about 0.07 eV higher than with none. That near the conduction-band bottom, and at so high a charge, (−1/−2) may not lie in the gap at all, given the error of the correction for the cell's size. Not every starting structure settled in the search for a distortion that traps a hole at a charge of −2, so a lower state at a charge of −1 may have been missed.", "These numbers aren't settled, and are only for information. With the Fermi level at the valence-band top, the formation energy came out at 3.55 eV at a charge of +2.", "At a charge of −3, where it isn't stable, the last carriers may be the band's own, which only so small a cell holds near the defect. The level (+1/0) lies inside r²SCAN's own valence band, and would leave the gap if it moved with that edge to HSE06's. The level (−1/−2) lies inside r²SCAN's own conduction band, and would leave the gap if it moved with that edge to HSE06's. The level (+1/0) lies so near the valence-band top that the charge +1 may not be stable. Each charge's spin was chosen at a k-point that splits degenerate levels, and in PBEsol unless another came close there, so a higher one may be the true one. Only the nearest neighbours are listed, so longer bonds may be left out.", "This defect has no settled list of stable charges in HSE06, so the functionals aren't compared on those, or on whether it has donor or acceptor levels. The one level that can be compared is (0/−1): r²SCAN+rVV10 and HSE06 put it 46% and 43% of the way up their gaps, and differ by 3% of the gap. These results aren't independent: the hybrid starts from r²SCAN+rVV10's structures and spins and tries no other charge, and r²SCAN+rVV10 takes HSE06's band edges. The defect wasn't calculated in DD-RSH-CAM.", "Across a series of dopants on Mo's site in this crystal, r²SCAN+rVV10, HSE06 and DD-RSH-CAM agree on the trend of the levels that all three give as values. Among 20 dopants, 224 pairs of those levels have the same charges and lie at least 5% of the gap apart in some functional, and all three put 224 of these pairs in the same order. That leaves out any level that one of them doesn't settle, on which they may agree less. On whether a dopant can turn positive, negative, both or neither anywhere in the gap, they agree for 19 of the 20 whose stable charges all three give.", "The remaining notes are on the crystal's structure and ground state.", "At its size, the gap in r²SCAN+rVV10 is typically 20 to 40% too narrow, by our tests, and can be under half the real one."]}, "run_times": {"this_property": ["Our DFT code, r²SCAN single point, 2 runs (6 atoms): 4 s (98 k-points) and 9 s (432 k-points) on 4 vCPUs (Intel Xeon).", "Our DFT code, r²SCAN single point with band energies, 4 runs (6 atoms): from 7 s (98 k-points, bands at 8 k-points) to 11 s (98 k-points, bands at 79 k-points) on 4 vCPUs (Intel Xeon), summing to 34 s.", "Our DFT code, HSE06 single point with band energies (6 atoms, 243 k-points, bands at 4 k-points): 47 s on 16 vCPUs (Intel Xeon).", "Our DFT code, r²SCAN DFPT Γ-point phonons, permittivity and Born charges with their ground state (6 atoms, 243 k-points, further k-points of its own for the field's response): 12 s on 16 vCPUs (Intel Xeon).", "pydefect, finite-size charge corrections, 53 runs: 2 to 4 s each on 4 vCPUs, summing to 2.1 min.", "Its runs, timed or not, include those on the perfect crystal, and any on an element, but not those behind its hull of competing phases."]}}